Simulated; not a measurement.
{"formula": "C9H7BrN2O4", "space_group": "P2_1", "property": "orbital make-up of the electronic states", "method": {"name": "r²SCAN+rVV10, with Löwdin's projections of the states", "program": "our DFT code", "known_error": "In our tests on 61 crystals, our DFT code and VASP agreed within 0.05 eV on a centre and 1 point on a share nine times in ten, but another choice of orbitals often changes a share by 10 to 60% of itself, and typically moves a centre by 0.1 eV, or by 0.3 for an early metal's d and 0.7 for a metal's p."}, "notes": ["Our DFT code projects the states on free atoms' orbitals, made orthogonal by Löwdin's method, and our own script averages over energy, so counts and shares are approximate.", "A shell's centre is the mean energy of the middle 80% of its filled states, over all its element's atoms, and its marks are the means around their 10% and 90% points. Its count includes its share of the bonds, so a formally empty shell has one too.", "Energies are from the valence-band top, and states are counted down to −12 eV. A shell may have gaps between its marks, so its centre is a mean and needn't be a level. Weight in a distant band can pull a mark far out, and the centre too.", "The shares of the highest filled and the lowest empty state are means over any states that are degenerate with them. Those within 0.3 eV can differ, since a flatter band nearby can outweigh that state.", "The rest of the states lies in shells that aren't named, such as most elements' outer s, or in no orbital, as between the atoms.", "These states are calculated without spin–orbit coupling, which would split Br 4p.", "The remaining notes are on the crystal's structure and ground state.", "In a crystal of molecules, the gap in r²SCAN+rVV10 was typically 35 to 45% narrower than by G₀W₀ in our tests."], "caution": "Some of these results are doubtful; see the notes after them.", "structure": {"cell": {"a": 7.343, "b": 6.267, "c": 10.592, "beta": 89}, "sites": [["C", "2a", 0.0937, 0, 0.1243], ["C", "2a", 0.1419, 0.8877, 0.3252], ["C", "2a", 0.1483, 0.7627, 0.4327], ["C", "2a", 0.1741, 0.1916, 0.1967], ["C", "2a", 0.2084, 0.0965, 0.3239], ["C", "2a", 0.2233, 0.8521, 0.541], ["C", "2a", 0.2891, 0.0599, 0.5383], ["C", "2a", 0.2849, 0.1852, 0.4296], ["C", "2a", 0.3394, 0.2855, 0.1277], ["H", "2a", -0.0083, 0.3731, 0.1199], ["H", "2a", 0.0245, 0.6908, 0.1831], ["H", "2a", 0.0948, 0.6016, 0.4341], ["H", "2a", 0.226, 0.7613, 0.6279], ["H", "2a", 0.3049, 0.3203, 0.0298], ["H", "2a", 0.3374, 0.3469, 0.4295], ["H", "2a", 0.3892, 0.4287, 0.174], ["O", "2a", 0.0489, 0.0105, 0.014], ["O", "2a", 0.0383, 0.3512, 0.2057], ["O", "2a", 0.3515, 0.6955, 0.8674], ["O", "2a", 0.4529, 0.9423, 0.1041], ["N", "2a", 0.0738, 0.8362, 0.2063], ["N", "2a", 0.4937, 0.1304, 0.1212], ["Br", "2a", 0.3758, 0.1886, 0.6883]], "relaxed_in": "r²SCAN+rVV10", "starting_structure": "a measured one from the Crystallography Open Database"}, "values": {"filled_shells": {"C 2p": {"electrons_per_atom": 2.6, "centre_eV": -5.51, "lower_mark_eV": -9.8, "upper_mark_eV": -1.4}, "H 1s": {"electrons_per_atom": 0.6, "centre_eV": -6.72, "lower_mark_eV": -10.5, "upper_mark_eV": -3.7}, "O 2p": {"electrons_per_atom": 4.5, "centre_eV": -4.29, "lower_mark_eV": -8.9, "upper_mark_eV": -1.6}, "N 2p": {"electrons_per_atom": 2.8, "centre_eV": -7.26, "lower_mark_eV": -10.5, "upper_mark_eV": -1.8}, "Br 4p": {"electrons_per_atom": 5.0, "centre_eV": -2.53, "lower_mark_eV": -5.5, "upper_mark_eV": -1.2}}, "shares_within_0.3_eV_of_the_valence_band_top_percent": {"C 2p": 56, "Br 4p": 19, "N 2p": 16, "O 2p": 8, "the rest": 1}, "shares_within_0.3_eV_of_the_conduction_band_bottom_percent": {"O 2p": 53, "N 2p": 39, "H 1s": 3, "C 2p": 2, "the rest": 3}, "shares_of_the_highest_filled_state_percent": {"C 2p": 56, "Br 4p": 19, "N 2p": 16, "O 2p": 8, "the rest": 1}, "shares_of_the_lowest_empty_state_percent": {"O 2p": 52, "N 2p": 39, "H 1s": 4, "C 2p": 1, "the rest": 3}}, "ground_state": {"method": "r²SCAN+rVV10", "program": "our DFT code", "energy_above_hull_meV_per_atom": 386, "magnetic_order": "none"}, "notes_on_the_results": {"notes": ["What a shell has below the lowest energy that is counted, as in the 2s bands of N, O and F, is left out, so its count can be short. That limit may run through a band here, so the marks and centres of H 1s and N 2p may depend on it.", "The remaining notes are on the crystal's structure and ground state.", "Its volume ends 7% smaller than in the measured structure from which it began. The calculation leaves out thermal and zero-point expansion."]}, "run_times": {"this_property": ["Our DFT code, r²SCAN+rVV10 single point with density of states (46 atoms, 48 k-points, 432-point k-mesh for the density of states): 2.3 min on 16 vCPUs (Intel Xeon)."]}}